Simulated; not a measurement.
{"defect": "H in place of O", "place": "1.8 Å from the electrode's outer plane at interface 1", "stack": "amorphous HfO₂ between TiN(001) electrodes", "series": ["H in place of O, in a stack of amorphous HfO₂ between TiN(001) electrodes, by its depth", "Impurities in place of O at interface 1, in a stack of amorphous HfO₂ between TiN(001) electrodes, by the element", "H in place of O at the interface, for amorphous HfO₂ between electrodes, by the electrode"], "model": "The clean cell has 289 atoms and an area of 116 Å², with sides of 10.8 and 10.8 Å. It repeats the electrode and the oxide with no vacuum, so it's a shorted capacitor with two interfaces, whose outer planes of metal are 18.8 Å apart. The electrode is 5 atomic planes of rock-salt TiN(001). It has r²SCAN's lattice. The oxide has its exact formula, with no further oxygen for the electrode. So thin a glass lies partly in layers along the electrodes. The learned potential PET-MAD melted the oxide and cooled it over 19 ps to its bulk's density, with springs that kept the electrode whole and the layers from mixing. r²SCAN took the lowest of 3 such stacks, tried 14 local disturbances on it (none of the last round lowered it by over 0.06 eV), and relaxed its atoms and period. It is one model, and a real interface has many structures. A barrier comes from a straight line through the oxide's inner potentials, extended towards the metal, though in a glass they can bend. ", "method": "Plane-wave PAW DFT, with waves that fade out about a cutoff of 510 eV and end at 561, a shifted 2×2×1 k-mesh and 0.2 eV of Gaussian smearing, extrapolated to none. The meta-GGA r²SCAN relaxed all the atoms. The screened hybrid HSE06, the meta-GGA LAK and the GGA PBEsol are single points on its structures. Each functional's last run had a search for lower electronic states, and a free spin unless a note says otherwise. A hybrid gives the oxide the widest gap of these, and is the least suited to the metal. The learned potential PET-MAD relaxed 14 starts at this site. r²SCAN relaxed 2 of the resulting forms. Before r²SCAN's lowest form was chosen, another learned potential relaxed 64 distortions of the best so far, and r²SCAN relaxed 1 of the new forms that it gave. The lattice is the clean stack's. Every formation energy includes r²SCAN's step to a 4×4×1 mesh, which is +0.01 eV. The oxide's band edges are its bulk's in the same functional, lined up by the potential at its inner atoms. A glass's lie in the tails of its bands. The cell is neutral, so any charge on the defect comes from the electrodes, whose Fermi level sets it. Every value is for this cell's 8.6 × 10¹³ defects per cm², with no correction to a lone defect. Inside the oxide that density favours smaller charges, lowers a positive defect's levels and raises a negative one's. No value has vibrations or temperature.", "known_errors": "Against 10 measured barriers for electrons, in stacks with stoichiometric interfaces, HSE06 was 1.34 eV off on average (42% of their size), mostly too low. That failed our check, as it did no better between like cases than predicting no change. Against 8 measured barriers for electrons, in stacks with oxidised interfaces, HSE06 was 0.80 eV off on average (25% of their size), mostly too low. That failed our check, as it did no better between like cases than predicting no change. A defect's shift of the barrier had the measured sign in 9 of 9 cases in HSE06, as a median over sites, though 7 of those medians were under 0.1 eV. No formation energy or size of a shift was checked. Where this model's barriers differ from a real gate's, a defect inside the oxide can take another charge there, and its energy differs by about its charge times that. In r²SCAN, doubling the cell's area (at one k-point) lowered the formation energies of charged defects inside the oxide by 0.07 to 0.21 eV in HfO₂ (four cases, averaging 3.5% of their mean size) and by 0.4 to 0.5 eV in SiO₂ (three, 23%). It moved two in amorphous Al₂O₃ by −0.1 and +0.7 eV, the second of which had rebuilt the small cell's glass, and two at an interface by up to 0.06 eV. A harder search, from other random starts, agreed within 0.02 eV in 22 of 23 sampled cases, and lowered one O vacancy in a glass by 1.4 eV (23%). Both used only PET-MAD. Further starts from another learned potential lowered 5 of 50 cases by over 0.1 eV, by a median of 0.4 eV (19%) and up to 4.8, and the method says whether this case had those. No search annealed, so a lower form can still be missed, above all in a glass.", "conventions": "A formation energy exchanges atoms with H₂ molecules and O₂ molecules. Edges and peaks count from the Fermi level, and the near atoms' places from the defect, with z rising through the oxide from interface 1 to 2. The barrier runs from the Fermi level to the oxide's conduction edge. The bands' shift fades towards a far electrode because the two are shorted. The barrier's shift follows that of the bands back to the nearer interface, and a positive one raises the electrode's effective work function. A peak is one in the density of Kohn–Sham states on the oxide's atoms near the defect, between −5 and +2.8 eV, and isn't a charge transition level. An orbital of both spins that lay wholly on those atoms would count as two states.", "the_site_in_the_clean_stack_in_r²SCAN": [{"atom": "O150", "bonds_angstrom": ["Hf 2.00", "Hf 2.00", "Ti 2.06"], "bader_charge": -1.31}], "formation_energy_eV": {"HSE06": 4.93, "LAK": 5.19, "r²SCAN": 5.14, "PBEsol": 4.72}, "electron_barrier_of_the_clean_interface_eV": {"HSE06": 1.32, "LAK": 1.04, "r²SCAN": 1.04, "PBEsol": 0.93}, "shift_of_that_barrier_eV": {"HSE06": -0.09, "LAK": -0.09, "r²SCAN": -0.09, "PBEsol": -0.08}, "agreement_of_the_functionals": {"formation_energy": "the same sign in all, with a spread of 0.47 eV, or 9% of its mean size", "shift_of_the_barrier": "the same sign in all, with a spread of 0.01 eV, or 11% of its mean size"}, "relaxed_structure": {"r²SCAN": {"bonds_angstrom": {"H290": {"Ti117": 1.92, "Hf176": 2.08, "Hf281": 2.08}}, "largest_move_of_a_host_atom_angstrom": {"within 5 Å": 0.44, "beyond": 0.12}, "near_atoms_angstrom": {"H290": [0.0, 0.0, 0.0], "Ti117": [-0.09, -0.06, -1.92], "Hf176": [-0.61, 1.96, 0.34], "Hf281": [0.1, -1.92, 0.8], "O153": [-0.95, -0.81, 2.11], "N112": [0.28, -2.09, -1.66], "N106": [1.99, 0.41, -1.83], "N107": [-0.48, 2.04, -1.79], "O216": [2.14, -1.74, 0.24], "O257": [1.53, 2.4, 0.33], "N113": [-2.16, -0.43, -1.87], "O193": [-2.54, 1.66, 0.17], "O158": [1.72, 0.28, 2.69], "O237": [-0.59, 2.1, 2.4], "O289": [-1.77, -2.79, 0.31], "Ti116": [2.4, -1.6, -1.76], "Ti109": [1.67, 2.45, -1.85]}}}, "other_minima_without_the_electronic_search": {"r²SCAN": [{"eV_higher": 1.38, "bonded_to": "one N"}]}, "electrons": {"HSE06": {"oxide_edges_nearest_the_defect_in_the_clean_stack_eV": {"valence": -4.24, "conduction": 1.32}, "those_edges_as_the_layer_of_defects_shifts_them_eV": {"valence": -4.31, "conduction": 1.25}, "peaks_that_it_adds_in_that_gap": "none found", "bader_electrons_gained_by_the_electrode": 0.5, "bader_charges": {"H290": -0.64, "Ti117": 1.82, "Hf176": 2.59, "Hf281": 2.68}, "their_changes_from_the_clean_stack": {"Ti117": -0.15, "Hf176": -0.09, "Hf281": -0.07}, "spin_on_the_near_atoms_muB": 0.0, "shift_of_the_oxide's_bands_eV_by_distance_from_that_interface": {"4 Å": -0.07, "7 Å": -0.07, "10 Å": -0.05, "12 Å": -0.04, "14 Å": -0.03}}, "LAK": {"oxide_edges_nearest_the_defect_in_the_clean_stack_eV": {"valence": -3.55, "conduction": 1.04}, "those_edges_as_the_layer_of_defects_shifts_them_eV": {"valence": -3.62, "conduction": 0.96}, "peaks_that_it_adds_in_that_gap": "none found", "bader_electrons_gained_by_the_electrode": 0.49, "bader_charges": {"H290": -0.67, "Ti117": 1.86, "Hf176": 2.61, "Hf281": 2.69}, "their_changes_from_the_clean_stack": {"Ti117": -0.12, "Hf176": -0.08, "Hf281": -0.06}, "spin_on_the_near_atoms_muB": 0.0, "shift_of_the_oxide's_bands_eV_by_distance_from_that_interface": {"4 Å": -0.07, "7 Å": -0.07, "10 Å": -0.05, "12 Å": -0.04, "14 Å": -0.03}}, "r²SCAN": {"oxide_edges_nearest_the_defect_in_the_clean_stack_eV": {"valence": -3.4, "conduction": 1.04}, "those_edges_as_the_layer_of_defects_shifts_them_eV": {"valence": -3.47, "conduction": 0.97}, "peaks_that_it_adds_in_that_gap": "none found", "bader_electrons_gained_by_the_electrode": 0.49, "bader_charges": {"H290": -0.64, "Ti117": 1.79, "Hf176": 2.54, "Hf281": 2.64}, "their_changes_from_the_clean_stack": {"Ti117": -0.13, "Hf176": -0.09, "Hf281": -0.07}, "spin_on_the_near_atoms_muB": 0.0, "shift_of_the_oxide's_bands_eV_by_distance_from_that_interface": {"4 Å": -0.07, "7 Å": -0.06, "10 Å": -0.05, "12 Å": -0.04, "14 Å": -0.03}}, "PBEsol": {"oxide_edges_nearest_the_defect_in_the_clean_stack_eV": {"valence": -2.97, "conduction": 0.93}, "those_edges_as_the_layer_of_defects_shifts_them_eV": {"valence": -3.03, "conduction": 0.86}, "peaks_that_it_adds_in_that_gap": "none found", "bader_electrons_gained_by_the_electrode": 0.46, "bader_charges": {"H290": -0.59, "Ti117": 1.68, "Hf176": 2.42, "Hf281": 2.52}, "their_changes_from_the_clean_stack": {"Ti117": -0.13, "Hf176": -0.09, "Hf281": -0.08}, "spin_on_the_near_atoms_muB": 0.0, "shift_of_the_oxide's_bands_eV_by_distance_from_that_interface": {"4 Å": -0.07, "7 Å": -0.06, "10 Å": -0.05, "12 Å": -0.04, "14 Å": -0.03}}}, "run_times": ["search of the defect's forms with the learned potential PET-MAD (289 atoms): 145 s on 16 vCPUs (AMD EPYC).", "relaxation with r²SCAN, 4 runs (289 atoms): 139 to 575 s each on 16 vCPUs (AMD EPYC).", "single point with r²SCAN, 4 runs (289 atoms): 343 to 2,042 s each on 32 vCPUs (AMD EPYC, AMD EPYC 9755).", "relaxations with a learned potential, and not DFT (289 atoms): 10 s on one shared H100.", "single point with HSE06 (289 atoms): 304 s on one H200.", "run in the DFT code that needed a larger machine (289 atoms): 7,101 s on 60 vCPUs (Intel Xeon).", "single point with HSE06 (289 atoms): 467 s on one H100.", "single point with LAK, 2 runs (289 atoms): 721 to 2,593 s each on 32 vCPUs (AMD EPYC, AMD EPYC 9755).", "single point with PBEsol, 2 runs (289 atoms): 436 to 1,440 s each on 32 vCPUs (AMD EPYC, AMD EPYC 9755)."]}